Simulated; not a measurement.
{"material": "amorphous Si₄₆Al₃₁Mg₂₃ oxide", "family": "silicate glasses and oxynitrides", "design": {"base": "Si", "second": "Al", "second_percent": 31, "third": "Mg", "third_percent": 23, "fourth": null, "fourth_percent": 0, "nitrogen": 0}, "nominal_atomic_percent": {"Al": 11.85, "Mg": 8.8, "O": 61.76, "Si": 17.59}, "method": "One cell of this glass, which learned potentials quenched from the melt and DFT then relaxed. One cell's values scatter about the glass's. Springs kept the hot anions from pairing. So fast a quench leaves more disorder than a real glass has, and the composition may really crystallise or unmix. VASP then calculated the cells in r²SCAN+rVV10 at one k-point, without spin. A learned potential proposes how the ions follow a strain or a field, and directions in which it slides are pinned. That can leave one cell's modulus a fifth too high. The moduli are Voigt's averages, an upper bound. Neighbours are counted within 1.32 times the cation's usual distance to its three nearest anions, and their means are over the cations. The mean bond length averages each kind of bond's median. The formation energy is from the elements' crystals and molecules, with no correction. The electrons' responses are plain r²SCAN's. The spectrum is of independent electrons on a finer mesh, with the empty bands raised by HSE06's shift. Tauc's line is fitted where α is 30,000 to 200,000 per cm, and no gap is given where it ends well below the cells' lowest transitions. The index is at 633 nm, from ε∞ in a finite field, with that spectrum's dispersion.", "check_against_measurements": {"summary": "Against measurements on dense films and bulk glasses of oxides and oxynitrides, this method's mean error, and its root-mean-square error in a change, were: density 1% low and 5% (45 cases); Young's modulus 18% low and 21% (29 cases); index 1% high and 3% (34 cases); dielectric constant κ 3% low and 37% (76 cases); Tauc gap 13% low and 23% (31 cases, and 1 with no value). Over amorphous materials of all sorts, they were 1% high and 2% for 50 bond lengths, and 1% high and 13% for 53 coordination numbers. No formation energy or thermal conductivity was compared.", "properties": {"density": {"bar": "met", "least_change_taken_as_resolved": "12%"}, "Young's modulus": {"bar": "missed, with an error in a change of 21% (23% among films), against a bar of 11% and 64% for predicting no change", "least_change_taken_as_resolved": "26%"}, "refractive index": {"bar": "missed, with an error in a change of 4.1% among films, against a bar of 3.5% and 19% for predicting no change", "least_change_taken_as_resolved": "7%"}, "dielectric constant κ": {"bar": "missed, with an error in a change of 37% (45% among films), against a bar of 15% and 90% for predicting no change", "least_change_taken_as_resolved": "45%"}, "Tauc gap": {"bar": "missed, with an error in a change of 23%, against a bar of 9% and 39% for predicting no change", "least_change_taken_as_resolved": "26%"}, "mean bond length": {"bar": "missed, with an error in a change of 2.7% among films, against a bar of 2% and 22% for predicting no change", "least_change_taken_as_resolved": "4%"}, "mean coordination number": {"bar": "missed, with an error in a change of 13% (15% among films), against a bar of 10% and 69% for predicting no change", "least_change_taken_as_resolved": "17%"}}}, "atoms_in_the_cell": {"Al": 12, "Mg": 9, "O": 61, "Si": 17}, "density_g_per_cm3": 2.706, "youngs_modulus_gpa": 93.107, "mean_coordination": 4.263, "mean_bond_length_angstrom": 1.778, "formation_energy_ev_per_atom": -3.041, "bulk_modulus_gpa": 78.483, "shear_modulus_gpa": 35.748, "failures": [], "structure_from_the_learned_potential": {"cubic_cell_side_angstrom": 10.707, "positions_angstrom": {"Al": [[7.957, 5.262, 5.176], [8.004, 1.531, 1.781], [8.387, 0.051, 6.98], [6.387, 7.068, 0.134], [0.901, 5.243, 9.82], [7.925, 8.762, 4.125], [0.458, 10.234, 7.23], [4.055, 1.799, 0.14], [2.627, 4.155, 7.406], [1.307, 2.466, 10.013], [8.793, 3.504, 10.524], [3.266, 5.873, 3.672]], "Mg": [[5.6, 9.731, 6.371], [10.517, 8.359, 10.147], [4.317, 0.747, 3.577], [5.564, 4.406, 9.291], [9.623, 2.514, 6.385], [7.383, 9.306, 9.488], [5.219, 2.556, 6.484], [3.348, 0.066, 8.539], [0.376, 4.172, 4.765]], "O": [[9.374, 9.206, 3.376], [0.214, 8.938, 1.177], [7.918, 4.721, 9.539], [7.846, 1.69, 6.182], [0.586, 3.975, 2.931], [8.46, 6.44, 7.565], [7.324, 0.285, 8.383], [4.158, 1.924, 1.976], [0.662, 9.778, 5.553], [1.951, 2.886, 0.897], [4.497, 9.794, 2.304], [9.06, 9.047, 7.108], [10.537, 7.067, 6.074], [0.261, 1.059, 9.939], [5.315, 6.57, 9.472], [7.822, 5.282, 3.459], [4.672, 3.557, 0.226], [0.993, 8.983, 8.466], [7.872, 7.354, 9.935], [6.578, 5.726, 1.142], [1.958, 6.517, 9.015], [4.186, 7.216, 3.109], [1.804, 3.858, 8.903], [2.298, 7.569, 6.593], [1.658, 6.298, 4.25], [1.467, 5.039, 6.418], [6.738, 8.669, 2.9], [8.433, 1.747, 10.515], [6.027, 2.718, 8.351], [0.668, 0.111, 3.081], [9.472, 0.422, 1.467], [8.086, 7.319, 5.242], [1.401, 5.476, 0.779], [5.71, 3.911, 2.745], [9.929, 0.759, 7.319], [8.086, 1.587, 3.54], [6.11, 8.787, 0.382], [2.801, 1.442, 9.738], [6.683, 0.378, 1.65], [4.941, 0.593, 7.414], [4.064, 5.195, 5.046], [2.394, 9.025, 3.663], [6.126, 8.789, 8.076], [7.406, 10.181, 5.299], [10.467, 3.743, 10.195], [7.953, 3.451, 1.455], [3.616, 8.558, 8.54], [4.657, 9.438, 4.79], [10.172, 6.381, 9.573], [9.183, 9.826, 9.908], [5.254, 0.76, 10.021], [6.458, 4.824, 6.03], [1.949, 0.55, 7.244], [2.588, 0.767, 4.694], [3.198, 4.512, 2.441], [5.656, 1.531, 4.777], [9.32, 4.307, 5.63], [0.731, 2.424, 5.675], [4.339, 4.689, 7.59], [3.198, 2.717, 6.46], [5.01, 7.011, 6.793]], "Si": [[3.978, 8.737, 3.527], [10.316, 9.882, 2.274], [9.085, 7.544, 6.543], [5.029, 7.662, 8.284], [8.63, 6.15, 9.157], [2.14, 7.842, 8.189], [9.591, 0.55, 10.482], [7.073, 4.657, 2.232], [1.332, 6.543, 5.801], [7.225, 1.153, 4.786], [4.427, 3.538, 1.862], [1.55, 4.201, 1.727], [2.07, 1.634, 6.028], [5.005, 5.472, 6.286], [6.076, 9.619, 1.789], [5.962, 1.135, 8.619], [1.516, 10.211, 4.292]]}}, "structure_relaxed_by_dft": {"cubic_cell_side_angstrom": 10.699, "positions_angstrom": {"Al": [[7.961, 5.267, 5.18], [7.996, 1.529, 1.77], [8.389, 0.064, 6.981], [6.378, 7.058, 0.134], [0.9, 5.225, 9.798], [7.914, 8.761, 4.122], [0.444, 10.224, 7.236], [4.053, 1.786, 0.16], [2.62, 4.154, 7.392], [1.314, 2.453, 10.004], [8.786, 3.492, 10.504], [3.263, 5.872, 3.663]], "Mg": [[5.6, 9.738, 6.362], [10.508, 8.343, 10.128], [4.322, 0.745, 3.601], [5.544, 4.4, 9.282], [9.615, 2.546, 6.463], [7.37, 9.296, 9.479], [5.197, 2.535, 6.493], [3.342, 0.056, 8.541], [0.358, 4.146, 4.767]], "O": [[9.365, 9.193, 3.367], [0.217, 8.929, 1.161], [7.922, 4.71, 9.517], [7.862, 1.697, 6.182], [0.597, 3.979, 2.935], [8.452, 6.452, 7.559], [7.313, 0.283, 8.372], [4.156, 1.921, 1.996], [0.64, 9.791, 5.55], [1.959, 2.881, 0.894], [4.479, 9.791, 2.288], [9.065, 9.057, 7.093], [10.527, 7.064, 6.061], [0.275, 1.045, 9.941], [5.317, 6.557, 9.458], [7.845, 5.263, 3.464], [4.679, 3.548, 0.233], [0.978, 8.957, 8.456], [7.867, 7.347, 9.932], [6.587, 5.725, 1.15], [1.96, 6.486, 8.977], [4.188, 7.214, 3.106], [1.795, 3.838, 8.883], [2.294, 7.578, 6.57], [1.66, 6.312, 4.228], [1.471, 5.04, 6.396], [6.722, 8.672, 2.9], [8.425, 1.74, 10.491], [6.021, 2.718, 8.349], [0.665, 0.113, 3.064], [9.455, 0.414, 1.455], [8.076, 7.32, 5.233], [1.408, 5.465, 0.761], [5.716, 3.908, 2.752], [9.924, 0.772, 7.356], [8.083, 1.596, 3.526], [6.099, 8.778, 0.379], [2.811, 1.439, 9.732], [6.671, 0.386, 1.648], [4.931, 0.592, 7.421], [4.057, 5.184, 5.033], [2.387, 9.019, 3.671], [6.125, 8.779, 8.062], [7.409, 10.185, 5.292], [10.46, 3.725, 10.18], [7.949, 3.445, 1.44], [3.608, 8.549, 8.534], [4.655, 9.466, 4.772], [10.17, 6.367, 9.56], [9.171, 9.808, 9.887], [5.264, 0.756, 10.038], [6.462, 4.839, 6.024], [1.947, 0.533, 7.246], [2.573, 0.773, 4.695], [3.201, 4.514, 2.435], [5.66, 1.537, 4.792], [9.316, 4.312, 5.664], [0.716, 2.421, 5.703], [4.336, 4.676, 7.579], [3.191, 2.712, 6.456], [4.987, 7.005, 6.784]], "Si": [[3.972, 8.737, 3.519], [10.304, 9.87, 2.262], [9.079, 7.55, 6.532], [5.023, 7.655, 8.275], [8.624, 6.145, 9.147], [2.136, 7.826, 8.171], [9.585, 0.54, 10.463], [7.081, 4.65, 2.235], [1.33, 6.545, 5.778], [7.236, 1.166, 4.785], [4.43, 3.536, 1.87], [1.558, 4.199, 1.724], [2.06, 1.626, 6.037], [4.999, 5.466, 6.275], [6.06, 9.618, 1.781], [5.955, 1.134, 8.628], [1.503, 10.21, 4.288]]}}, "run_times": ["melt and quench on the learned potential PET-MAD-S 1.6, 6 runs (99 to 102 atoms): 4,130 to 5,394 s each on 4 vCPUs (AMD EPYC).", "r²SCAN+rVV10 relaxation in VASP, 6 runs (99 to 102 atoms): 166 to 466 s each on 16 vCPUs (AMD EPYC, Intel Xeon).", "r²SCAN response to a field in VASP, 4 runs (102 atoms): 457 to 786 s each on 16 vCPUs (AMD EPYC, Intel Xeon).", "r²SCAN+rVV10 force constants in VASP, 4 runs (102 atoms): 390 to 829 s each on 16 vCPUs (AMD EPYC).", "r²SCAN+rVV10 elastic constants in VASP, 6 runs (99 to 102 atoms): 597 to 919 s each on 16 vCPUs (AMD EPYC, Intel Xeon).", "HSE06 levels in VASP, 4 runs (102 atoms): 93 to 124 s each on 16 vCPUs (Intel Xeon).", "r²SCAN optical spectrum in VASP, 4 runs (102 atoms): 310 to 708 s each on 16 vCPUs (AMD EPYC, Intel Xeon)."]}